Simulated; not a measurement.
{"formula": "CrTiF6", "space_group": "P-1", "property": "refractive index and optical absorption", "method": {"name": "r²SCAN+U by independent particles, moved to HSE06's gap, without excitons, local fields, phonons or spin–orbit coupling", "program": "dft", "known_error": "We have no test on magnets, and in our tests on 54 other crystals with direct gaps over 1.2 eV, it missed the refractive index measured below the gap by 3% on average."}, "notes": ["In a magnet one shift for all transitions is crude, and those within an ion's own shell, which colour many such crystals, are missing.", "The onsets share the error of HSE06's gap. In our tests on 44 magnetic insulators of 3d metals, HSE06 missed the measured gap, mostly an edge of absorption, by 0.7 eV on average, and was usually too wide.", "The remaining notes are on the crystal's structure and ground state.", "In our tests on five chlorides and bromides, the gap in r²SCAN with a U was up to 1.5 eV too narrow. We have tested no fluoride, whose gap may be several eV too narrow.", "r²SCAN+U can choose the wrong magnetic order, or give one to a crystal that really has none.", "With a U, an order of the d orbitals can distort a crystal far more than it really does."], "structure": {"cell": {"a": 4.994, "b": 5.044, "c": 5.373, "alpha": 90.02, "beta": 117.6, "gamma": 119.23}, "sites": [["Cr", "1a", 0, 0, 0], ["Ti", "1g", 0, 0.5, 0.5], ["F", "2i", 0.1145, 0.873, 0.7461], ["F", "2i", 0.125, 0.7521, 0.241], ["F", "2i", 0.4903, 0.3572, 0.2376]], "relaxed_in": "r²SCAN+U (U = 1 eV on Cr and 1.4 eV on Ti)", "starting_structure": "a calculated one from the Open Quantum Materials Database"}, "values": {"refractive_index_at_long_wavelengths": 1.62, "electronic_permittivity": 2.63, "refractive_index_at_589_nm": 1.68, "refractive_index_at_589_nm_by_polarisation": {"nearly perpendicular to the bc plane": 1.6, "at 38° from b": 1.67, "at 38° from c": 1.77}, "birefringence_at_long_wavelengths": 0.093, "birefringence_at_589_nm": 0.168, "abbe_number": null, "onset_of_direct_absorption_at_1_per_μm_eV": 2.79, "onset_above_band_gap_eV": 0.12, "onset_of_direct_absorption_at_10_per_μm_eV": 3.1, "direct_absorption_at_589_nm_per_μm": 0, "efficiency_of_an_ideal_solar_cell_0.5_μm_thick_by_direct_absorption_percent": 6.8}, "ground_state": {"method": "r²SCAN+U", "program": "dft", "energy_above_hull_meV_per_atom": 0, "magnetic_order": "antiferromagnetic"}, "notes_on_the_results": {"notes": ["Every transition is moved up by 1.23 eV, which makes the least direct gap 2.74 eV, as in HSE06. The band gap in HSE06 is 2.67 eV, and without phonons nothing is absorbed between the two.", "The transition across r²SCAN+U's least direct gap is forbidden or nearly so: its Kane energy 2|p|²/m is under 0.01 eV. No transition at that point up to 3.0 eV higher has a mean Kane energy of 1 eV.", "Some polarisation reaches 1 per μm at 2.77 eV, and each has done so by 3.78 eV. But they don't all reach it at once until 5.96 eV.", "Up to 10 eV, the mean ε₂, smoothed, has peaks of 1.9 at 3.2 eV, 0.22 at 4.2 eV, 0.47 at 5.6 eV and 3.0 at 9.5 eV.", "The mean index rises by 0.0850 from 656 to 486 nm, for an Abbe number of 8.0, which doesn't count, since the crystal absorbs at or near those wavelengths.", "Sunlight (AM1.5G) offers 4.3 mA/cm² above the band gap of 2.67 eV, of which a film 500 nm thick on a mirror, with no reflection at its front, absorbs 3.1 by direct transitions. With only the radiative loss of a perfect absorber with that gap, a film's efficiency would be 6.8%.", "The remaining notes are on the crystal's structure and ground state.", "The crystal's relaxation began in space group R-3 with 8 atoms in the primitive cell, and didn't keep that symmetry."]}, "run_times": {"this_property": ["HSE06 single point with band energies (16 atoms, 40 k-points, bands at 6 k-points, spin-polarised): 50 s on 16 vCPUs (AMD EPYC).", "r²SCAN+U single point with independent-particle optics, 2 runs (16 atoms, 192 k-points, spin-polarised): 34 s (1 k-point for the optics, 43 empty bands) and 15 min (65 empty bands) on 16 vCPUs (AMD EPYC).", "Together these used 4.4 vCPU-hours."]}}